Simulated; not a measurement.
{"formula": "C6H4F2", "space_group": "P2_1/c", "property": "spin–orbit splittings at the band edges", "method": {"name": "r²SCAN with spin–orbit coupling", "program": "dft", "known_error": "In our tests on 11 semiconductors with no atom heavier than tellurium, r²SCAN's split-off energies were typically 5% under the measured ones (in Carrier and Wei, arXiv:cond-mat/0403409), while its gaps are usually too narrow, and its spin splittings have had only one test against measurement (Sakano et al., arXiv:1205.3005)."}, "notes": ["The bands, and so the gap, were made self-consistent with spin–orbit coupling, with no atom moved.", "The crystal has an inversion, which with time reversal keeps every level twofold, so no band's spins are split.", "Coordinates of k are in the reciprocal axes of the conventional cell.", "The remaining notes are on the crystal's structure and ground state.", "In a crystal of molecules, the gap in r²SCAN+rVV10 was typically 35 to 45% narrower than by G₀W₀ in our tests."], "values": {"r²SCAN_gap_without_the_coupling_eV": 4.62, "r²SCAN_gap_with_the_coupling_eV": 4.63, "valence_top_at": "near k = (0.12, 0.21, 0.29)", "conduction_bottom_at": "near k = (0.5, 0.42, 0)", "valence_spin_splitting_meV": 0, "valence_spin_splitting_coefficient_α_eV_Å": 0, "conduction_spin_splitting_meV": 0, "conduction_spin_splitting_coefficient_α_eV_Å": 0}, "structure": {"cell": {"a": 7.273, "b": 5.77, "c": 12.164, "beta": 112.54}, "sites": [["C", "4e", 0.1582, 0.1676, 0.1683], ["C", "4e", 0.1708, 0.1932, 0.2849], ["C", "4e", 0.2304, 0.5314, 0.6341], ["C", "4e", 0.2552, 0.017, 0.3651], ["C", "4e", 0.316, 0.7081, 0.7157], ["C", "4e", 0.3267, 0.682, 0.831], ["H", "4e", 0.0926, 0.1954, 0.6044], ["H", "4e", 0.116, 0.1538, 0.8141], ["H", "4e", 0.2231, 0.549, 0.5439], ["H", "4e", 0.3742, 0.6358, 0.1915], ["F", "4e", 0.2661, 0.0323, 0.4779], ["F", "4e", 0.4036, 0.6508, 0.4123]], "relaxed_in": "r²SCAN+rVV10", "starting_structure": "a measured one from the Crystallography Open Database"}, "ground_state": {"method": "r²SCAN+rVV10", "program": "dft", "energy_above_hull_meV_per_atom": 263, "magnetic_order": "none"}, "notes_on_the_results": {"notes": ["Without the coupling, neither edge is a threefold level that lies clear of the other bands, so no split-off energy is given.", "The remaining notes are on the crystal's structure and ground state.", "Its volume ends 7% smaller than in the measured structure from which it began. The calculation leaves out thermal and zero-point expansion.", "Another structure of this formula, in space group C2/c, made of separate C₆H₄F₂ molecules whose atoms are bonded differently, lies 11 meV per atom below the crystal."]}, "run_times": {"this_property": ["r²SCAN single point, 2 runs (48 atoms): 5 s (24 k-points) and 22 s (80 k-points) on 16 vCPUs (Intel Xeon).", "r²SCAN single point with band energies, 3 runs (48 atoms, 24 k-points): from 8 s (bands at 65 k-points) to 13 s (bands at 27 k-points) on 16 vCPUs, summing to 31 s.", "r²SCAN+SOC single point with band energies (48 atoms, 24 k-points, with a search for the band edges over many further k-points): 28 s on 16 vCPUs (Intel Xeon).", "Together these used 23 vCPU-minutes."]}}